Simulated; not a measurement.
{"formula": "Mg4RhAu3", "space_group": "P4/mmm", "property": "plasma frequency and Fermi velocity", "method": {"name": "r²SCAN", "program": "The DFT code and BoltzTraP2 26.3.1", "known_error": "In our tests on 28 metals, its plasma frequencies missed the measured ones by 13% in the median and were mostly too high, most of all in the magnets Fe and FeSn, at 1.7 and 2.6 times the measured."}, "notes": ["BoltzTraP2 interpolated the bands from 2436 irreducible k-points. The sums over the Fermi surface are at 300 K, without spin–orbit coupling. The plasma frequency is Drude's, unscreened. All electrons are taken to have one mean free path λ, which isn't calculated. Correlations that make electrons heavier are left out."], "structure": {"cell": {"a": 3.214, "c": 12.971}, "sites": [["Mg", "2g", 0, 0, 0.1114], ["Mg", "2g", 0, 0, 0.3702], ["Rh", "1c", 0.5, 0.5, 0], ["Au", "1d", 0.5, 0.5, 0.5], ["Au", "2h", 0.5, 0.5, 0.2396]], "relaxed_in": "r²SCAN", "starting_structure": "a calculated one from the Alexandria database"}, "values": {"plasma_frequency_eV": 6.53, "rms_fermi_velocity_1e5_m_per_s": 9.91, "resistivity_times_mean_free_path_1e-16_ohm_m2": 12.1, "lowest_plasma_frequency_eV": 6.26, "highest_plasma_frequency_eV": 6.66, "resistivity_times_mean_free_path_along_best_axis_1e-16_ohm_m2": 11.6, "resistivity_times_mean_free_path_along_worst_axis_1e-16_ohm_m2": 13.2}, "ground_state": {"method": "r²SCAN", "program": "dft", "energy_above_hull_meV_per_atom": 8, "magnetic_order": "none"}, "notes_on_the_results": {"notes": ["The plasma frequency is 6.66 eV in the ab plane and 6.26 along c, with a root mean square of 6.53. On their own k-mesh, these sums have 0.28 states per eV and atom at the Fermi level.", "The resistivity times λ is 11.6 × 10⁻¹⁶ Ω m² in the ab plane and 13.2 along c, with a harmonic mean of 12.1."]}, "run_times": {"this_property": ["r²SCAN single point with band energies, 2 runs (8 atoms, 324 k-points): 14 s (bands at 72 k-points) and 15 s (bands at 162 k-points) on 4 vCPUs (AMD EPYC).", "r²SCAN single point with band energies, 8 runs (8 atoms, 324 k-points): from 9 s (bands at 363 k-points) to 21 s (bands at 1,218 k-points) on 16 vCPUs (AMD EPYC), summing to 1.7 min.", "BoltzTraP2, band interpolation and Boltzmann transport, 5 runs (8 atoms): from 11 s (7 bands, 162 irreducible k-points) to 56 s (9 bands, 2,436 irreducible k-points) on 4 vCPUs (AMD EPYC), summing to 1.8 min.", "Together these used 37 vCPU-minutes."]}}